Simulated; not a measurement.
{"formula": "Ag2Zn(SCN)4", "space_group": "C2/c", "property": "dielectric response", "method": {"name": "r²SCAN perturbation theory, at 0 K", "program": "dft", "known_error": "In our tests against measurements, in r²SCAN, electronic permittivities under 5, in transition metals' compounds, were typically 10% off (4 crystals), and static ones under 20 were 4% off (85, mostly measured at room temperature)."}, "notes": ["The indices and the reflectance, at normal incidence, hold well below the gap and above the vibrations, and the polarisability is by Clausius and Mossotti's relation. A single permittivity is a mean over directions, and the single index and the reflectance follow from the mean electronic permittivity. The principal indices are listed lowest first, and the birefringence is their spread.", "Tensors have x along a and y in the plane of a and b, and a Born tensor is that of the atom at its site's listed position, with a row for each direction of the field. An element's sites are numbered in the structure's order.", "The listed frequencies are harmonic, at Γ and transverse, with each degenerate set given once. Stability away from Γ wasn't calculated.", "The remaining notes are on the crystal's structure and ground state.", "r²SCAN puts Cu's and Ag's filled d levels too high, so such a compound's gap is typically 0.6 to 1.1 eV too narrow, and can close."], "values": {"static_permittivity": 4.94, "electronic_permittivity": 3.38, "ionic_permittivity": 1.57, "refractive_index": 1.84, "principal_refractive_indices": [1.713, 1.834, 1.958], "birefringence": 0.245, "reflectance_below_the_gap": 0.087, "electronic_polarisability_Å3_per_formula_unit": 32.0, "static_permittivity_tensor": [[5.78, 0, -0.06], [0, 4.65, 0], [-0.06, 0, 4.4]], "electronic_permittivity_tensor": [[3.82, 0, 0.09], [0, 3.36, 0], [0.09, 0, 2.94]], "born_charges_e": [{"site": "Ag", "mean": 0.91, "tensor": [[0.86, -0.03, -0.06], [-0.01, 0.86, -0.22], [0.01, 0.13, 1.01]]}, {"site": "Zn", "mean": 2.71, "tensor": [[3.6, 0, 0.46], [0, 2.64, 0], [0.08, 0, 1.9]]}, {"site": "C1", "mean": 0.86, "tensor": [[1.39, -1.65, 0.63], [-1.01, 1.12, -0.52], [0.54, -0.66, 0.07]]}, {"site": "C2", "mean": 0.81, "tensor": [[2.25, -1.07, -0.5], [-1.25, 0.25, 0.26], [-0.14, 0.04, -0.05]]}, {"site": "N1", "mean": -1.27, "tensor": [[-1.63, -1.14, -0.65], [-0.71, -1.44, -0.49], [-0.43, -0.59, -0.74]]}, {"site": "N2", "mean": -1.27, "tensor": [[-2.43, -0.87, 0.35], [-1.0, -0.94, 0.26], [0.19, 0.1, -0.43]]}, {"site": "S1", "mean": -0.75, "tensor": [[-0.98, -0.72, -0.25], [-0.41, -0.66, -0.06], [-0.23, -0.1, -0.62]]}, {"site": "S2", "mean": -0.65, "tensor": [[-1.26, 0.35, 0.24], [0.56, -0.5, -0.02], [0.03, -0.02, -0.18]]}], "infrared_active_frequencies_cm-1": [38, 44, 45, 48, 57, 74, 88, 93, 116, 120, 121, 137, 143, 143, 153, 158, 168, 180, 187, 190, 205, 211, 262, 264, 303, 303, 451, 452, 457, 458, 463, 465, 475, 479, 819, 821, 827, 830, 2171, 2176, 2188, 2197], "permittivity_that_each_adds": [0.18, 0.07, 0.01, 0.06, 0.04, 0.04, 0.02, 0.0, 0.03, 0.04, 0.23, 0.0, 0.17, 0.07, 0.02, 0.02, 0.02, 0.05, 0.1, 0.0, 0.05, 0.03, 0.03, 0.05, 0.05, 0.12, 0.0, 0.0, 0.01, 0.0, 0.0, 0.0, 0.0, 0.0, 0.0, 0.0, 0.0, 0.0, 0.02, 0.01, 0.02, 0.0], "other_optical_frequencies_cm-1": [24, 32, 35, 39, 49, 51, 54, 73, 73, 93, 93, 117, 119, 133, 138, 142, 153, 154, 165, 171, 173, 188, 189, 206, 209, 268, 271, 302, 305, 453, 454, 461, 462, 466, 467, 474, 478, 818, 822, 828, 832, 2167, 2173, 2186, 2216], "highest_polar_longitudinal_frequency_cm-1": 2216}, "structure": {"cell": {"a": 19.701, "b": 7.784, "c": 7.963, "beta": 96.39}, "sites": [["Ag", "8f", 0.2038, 0.0964, 0.2623], ["Zn", "4e", 0, 0.6658, 0.25], ["C", "8f", 0.082, 0.0637, 0.9613], ["C", "8f", 0.1272, 0.4673, 0.1627], ["N", "8f", 0.0447, 0.8245, 0.4173], ["N", "8f", 0.0743, 0.477, 0.6869], ["S", "8f", 0.134, 0.0926, 0.5256], ["S", "8f", 0.201, 0.391, 0.1201]], "relaxed_in": "r²SCAN", "starting_structure": "a measured one from the Crystallography Open Database"}, "ground_state": {"method": "r²SCAN", "program": "dft", "energy_above_hull_meV_per_atom": 253, "magnetic_order": "none"}, "notes_on_the_results": {"notes": ["Of the 1.57 that the ions add to the mean permittivity, 0.23 comes from the vibration at 121 cm⁻¹ (kinetic energy 50% S, 17% Ag, 17% N and 12% C), 0.18 from that at 38 cm⁻¹ (38% Ag, 26% Zn, 19% N and 10% S) and 0.17 from that at 143 cm⁻¹ (28% Ag, 25% S, 18% N, 16% Zn and 13% C). The polar vibrations' mean frequency, weighted by what each adds and taken over inverse squares, is 78 cm⁻¹.", "The lowest optical vibration's kinetic energy is 83% Ag and 15% S, and the highest one's 58% C and 42% N.", "The structure's symmetry forbids piezoelectricity."]}, "run_times": {"this_property": ["r²SCAN DFPT Γ-point phonons, permittivity and Born charges with their ground state (30 atoms, 15 k-points, further k-points of its own for the field's response): 2.1 min on 16 vCPUs (Intel Xeon)."]}}